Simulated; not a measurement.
{"formula": "TaTe4I", "space_group": "P-1", "property": "refractive index and optical absorption", "method": {"name": "r²SCAN+rVV10 by independent particles, moved to HSE06's gap, without excitons, local fields, phonons or spin–orbit coupling", "program": "dft", "known_error": "In our tests on 54 crystals with direct gaps over 1.2 eV, it missed the refractive index measured below the gap by 3% on average, while Abbe numbers were about a quarter too high, and absorption near the edge was often only half the measured."}, "notes": ["Local fields would lower the index and the absorption most for light polarised perpendicular to its layers. In our tests on four layered semiconductors, that index less the one within the layers was 0.2 to 0.6 too high, so a large birefringence may be half the real one, and a small one many times too small or of the wrong sign. If p, d or f levels of Te and I form a band edge, spin–orbit coupling mixes them, which can brighten a weak or forbidden transition, though not one that parity forbids, and can shrink the spread between polarisations.", "The onsets share the error of HSE06's gap. We have no test on such crystals, and in our tests on other compounds of early transition metals HSE06 was usually wider than the measured gap, mostly an edge of absorption, by 0.4 to 1.0 eV.", "Coordinates of k are in the reciprocal axes of the conventional cell."], "caution": "Some of these results are doubtful; see the notes after them.", "values": {"refractive_index_at_long_wavelengths": 4.01, "electronic_permittivity": 16.1, "refractive_index_at_589_nm": 3.58, "refractive_index_at_589_nm_by_polarisation": {"along a": 2.11, "at 24° from b": 3.63, "at 50° from c": 4.67}, "birefringence_at_long_wavelengths": 0.853, "birefringence_at_589_nm": 2.551, "abbe_number": null, "onset_of_direct_absorption_at_1_per_μm_eV": 0.83, "onset_above_band_gap_eV": 0.15, "onset_of_direct_absorption_at_10_per_μm_eV": 1.01, "direct_absorption_at_589_nm_per_μm": 32, "efficiency_of_an_ideal_solar_cell_0.5_μm_thick_by_direct_absorption_percent": 20.5}, "structure": {"cell": {"a": 6.729, "b": 7.918, "c": 8.568, "alpha": 112.53, "beta": 102.53, "gamma": 101.03}, "sites": [["Ta", "2i", 0.2495, 0.0013, 0.4989], ["Te", "2i", 0.0315, 0.8773, 0.7069], ["Te", "2i", 0.1198, 0.3288, 0.6704], ["Te", "2i", 0.3836, 0.8568, 0.1916], ["Te", "2i", 0.4614, 0.7483, 0.5751], ["I", "2i", 0.2489, 0.4004, 0.0728]], "relaxed_in": "r²SCAN+rVV10", "starting_structure": "a calculated one from the Materials Project"}, "ground_state": {"method": "r²SCAN+rVV10", "program": "dft", "energy_above_hull_meV_per_atom": 0, "magnetic_order": "none"}, "notes_on_the_results": {"notes": ["Every transition is moved up by 0.19 eV, which makes the least direct gap 0.69 eV, as in HSE06. That is also its band gap, to within 0.02 eV.", "The transition across r²SCAN+rVV10's least direct gap, at the zone-boundary point k = (0, 0.5, −0.5), is weak: its Kane energy 2|p|²/m is 0.11 eV, as a mean over polarisations. The first transition at that point whose mean Kane energy is 1 eV or more lies 0.33 eV higher.", "Some polarisation reaches 1 per μm at 0.76 eV, and at 0.95 eV all of them do, a spread of 0.18 eV. The first polarisation lies along a and the last at 16° from c, 85° apart.", "Up to 8 eV, the mean ε₂, smoothed, has peaks of 12 at 1.6 eV, 14 at 2.6 eV and 11 at 4.1 eV.", "Light of 589 nm lies above the direct gap, so the index there is the real part of a complex one, which we haven't tested and which can change fast with the wavelength. The mean index doesn't rise from 656 nm to 486, where it is 3.70 and 3.56, so it has no Abbe number.", "Sunlight (AM1.5G) offers 61.1 mA/cm² above the band gap of 0.68 eV, of which a film 500 nm thick on a mirror, with no reflection at its front, absorbs 55.5. With only the radiative loss of a perfect absorber with that gap, a film's efficiency would be 20.5%.", "Spin–orbit coupling, which is left out, narrows the least direct gap by 0.10 eV, and may move the onsets by as much.", "The remaining notes are on the crystal's structure and ground state.", "In r²SCAN+rVV10, a gap as narrow as this crystal's is often half the real one, or less."]}, "run_times": {"this_property": ["HSE06 single point with band energies (12 atoms, 48 k-points, bands at 8 k-points): 44 s on 32 vCPUs (AMD EPYC).", "HSE06 single point (12 atoms, 48 k-points): 3.1 min on 32 vCPUs (AMD EPYC).", "r²SCAN+rVV10 single point with independent-particle optics, 2 runs (12 atoms, 96 k-points): 28 s (1 k-point for the optics, 27 empty bands) and 20 min (78 empty bands) on 16 vCPUs (AMD EPYC).", "Together these used 7.6 vCPU-hours."]}}